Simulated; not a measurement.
{"formula": "TiAsTe", "space_group": "Immm", "property": "Seebeck coefficient against doping and temperature", "of": {"carriers": "electrons"}, "method": {"name": "Boltzmann equation at a constant relaxation time, on r²SCAN's bands with spin–orbit coupling", "program": "The DFT code and BoltzTraP2 26.3.1", "known_error": "In our tests on six undoped semimetals at 300 K, it had the wrong sign in four, and missed the measured coefficients by 9 to 177 μV/K. In later tests with the DFT code on ScAs and WSi₂, whose bands overlap by over 1 eV, it had the right signs, and missed their small coefficients by up to 7 μV/K. Our only test on a doped crystal whose bands overlap by over 0.1 eV in r²SCAN was Cu₃SbSe₄, which is really a semiconductor, and there it missed measured coefficients by up to 340 μV/K."}, "notes": ["BoltzTraP2 interpolated the bands from 538 k-points that symmetry leaves distinct, and misses further points near the edges by about 3 meV.", "Each mass is that of one parabolic band with as many electrons and the same conductivity or Seebeck coefficient. Those are of the electrons alone, and count the undoped crystal's own among them.", "The values without an axis are for grains of all orientations side by side.", "While one sign of carrier conducts, the coefficient depends on how the relaxation time changes with energy, and not on its length. The second set of values has scattering in proportion to the density of states, which in doped crystals missed measurements by more, nearly always falling short, and sometimes had the wrong sign. Among undoped semimetals it had the measured sign in CoSi, NbP, NbAs, TaAs and ScAs, but on r²SCAN's bands not in Fe₂VAl.", "Doping only moves the Fermi level in the static crystal's bands, which is crude at 10²¹ per cm³. Phonon drag and polarons are left out, and whether the crystal can be so doped or so heated isn't calculated."], "caution": "Some of these results are doubtful; see the notes after them.", "structure": {"cell": {"a": 3.597, "b": 5.266, "c": 12.853}, "sites": [["Ti", "4i", 0, 0, 0.3823], ["As", "4g", 0, 0.2469, 0], ["Te", "4j", 0.5, 0, 0.2107]], "relaxed_in": "r²SCAN", "starting_structure": "a measured one from the Crystallography Open Database"}, "values": {"net_doping_per_cm3": [1e+18, 1e+19, 1e+20, 1e+21], "seebeck_coefficient_microvolt_per_K": {"300 K": [11, 11, 6, -43], "600 K": [-6, -7, -15, -64], "900 K": [-22, -23, -30, -71]}, "seebeck_coefficient_with_scattering_by_density_of_states_microvolt_per_K": {"300 K": [-4, -4, -4, -14], "600 K": [-14, -14, -15, -23], "900 K": [-25, -25, -25, -27]}, "seebeck_coefficient_by_axis_microvolt_per_K": {"a": {"300 K": [12, 12, 10, -22], "600 K": [8, 8, 4, -30], "900 K": [9, 9, 4, -28]}, "b": {"300 K": [-8, -10, -25, -64], "600 K": [-78, -80, -95, -100], "900 K": [-114, -114, -121, -118]}, "c": {"300 K": [21, 21, 20, -26], "600 K": [28, 28, 24, -33], "900 K": [28, 27, 23, -28]}}, "conductivity_over_relaxation_time_1e18_per_ohm_m_s": {"300 K": [40, 39, 38, 73], "600 K": [44, 44, 44, 72], "900 K": [52, 52, 53, 75]}, "conductivity_over_relaxation_time_by_axis_1e18_per_ohm_m_s": {"a": {"300 K": [61, 61, 59, 74], "600 K": [64, 64, 63, 74], "900 K": [69, 69, 68, 76]}, "b": {"300 K": [21, 21, 22, 110], "600 K": [30, 31, 33, 100], "900 K": [45, 46, 49, 110]}, "c": {"300 K": [36, 36, 34, 36], "600 K": [38, 38, 36, 38], "900 K": [41, 41, 40, 41]}}, "undoped_seebeck_coefficient_microvolt_per_K": {"300 K": 11, "600 K": -6, "900 K": -22}, "undoped_seebeck_coefficient_with_scattering_by_density_of_states_microvolt_per_K": {"300 K": -4, "600 K": -14, "900 K": -25}, "undoped_seebeck_coefficient_by_axis_microvolt_per_K": {"a": {"300 K": 12, "600 K": 8, "900 K": 9}, "b": {"300 K": -8, "600 K": -78, "900 K": -114}, "c": {"300 K": 22, "600 K": 28, "900 K": 28}}, "undoped_conductivity_over_relaxation_time_1e18_per_ohm_m_s": {"300 K": 40, "600 K": 44, "900 K": 52}, "undoped_conductivity_over_relaxation_time_by_axis_1e18_per_ohm_m_s": {"a": {"300 K": 61, "600 K": 64, "900 K": 69}, "b": {"300 K": 21, "600 K": 30, "900 K": 45}, "c": {"300 K": 36, "600 K": 38, "900 K": 41}}, "undoped_carriers_of_each_sign_per_cm3": {"300 K": 2.3e+20, "600 K": 2.9e+20, "900 K": 4.1e+20}, "fermi_level_above_the_conduction_band_bottom_eV": {"300 K": [0.18, 0.18, 0.2, 0.36], "600 K": [0.19, 0.19, 0.2, 0.35], "900 K": [0.19, 0.19, 0.21, 0.34]}, "conductivity_mass_in_electron_masses": {"300 K": [0.28, 0.28, 0.3, 0.39], "600 K": [0.32, 0.32, 0.33, 0.41], "900 K": [0.37, 0.37, 0.37, 0.44]}, "seebeck_mass_in_electron_masses": {"300 K": [0.58, 0.59, 0.62, 1.5], "600 K": [0.83, 0.84, 0.88, 1.3], "900 K": [1.0, 1.0, 1.0, 1.2]}, "highest_power_factor_over_relaxation_time_1e10_W_per_m_K2_s": {"300 K": 14, "600 K": 30, "900 K": 37}, "doping_at_that_power_factor_per_cm3": {"300 K": 9e+20, "600 K": 1e+21, "900 K": 1e+21}, "seebeck_coefficient_at_that_power_factor_microvolt_per_K": {"300 K": -46, "600 K": -64, "900 K": -71}, "overlap_of_these_bands_eV": 0.29}, "ground_state": {"method": "r²SCAN", "program": "dft", "energy_above_hull_meV_per_atom": 14, "magnetic_order": "none"}, "notes_on_the_results": {"notes": ["The undoped crystal's own electrons and holes change the coefficient by 10 μV/K or more up to 10²⁰ per cm³ at 300 K, up to 10²¹ at 600 K and up to 10²¹ at 900 K, and the second set's often at heavier doping and lower temperature too. Those values, of which some even have their sign reversed, hang on the overlap, and on giving electrons and holes the same relaxation time. r²SCAN can close a real gap. HSE06 gives these bands no gap.", "The bands have an overlap of 0.29 eV, against an overlap of 0.37 eV without spin–orbit coupling. A narrow gap or an overlap can change much with the method, and these results with it.", "Within 0.3 eV of their bottom, the conduction bands have minima at the zone-boundary point k = (0, 0.5, 0.5) (2 valleys), at the zone-boundary point k = (0.5, 0.5, 0.5) (2 valleys, 0.24 eV higher) and at a point near k = (0.11, 0, 1) (2 valleys, 0.25 eV higher). Here k is in the reciprocal axes of the conventional cell. Valleys with a barrier of under 15 meV between them count as one.", "If the real crystal has a gap, even HSE06 may leave it too narrow or closed, since the structure was relaxed without one, which can move the bonds that set it.", "The undoped values hang on the overlap, and the coefficient above all on the assumption that electrons and holes have the same relaxation time. At 300 K the two sets disagree even in its sign, so the bands alone don't settle it.", "The highest power factor is sought among the dopings of 10¹⁷ to 10²¹ per cm³ that give the coefficient the carriers' own sign, and leave the Fermi level within 0.5 eV of the overlap. At 600 and 900 K it is still rising at one of those limits. At 300, 600 and 900 K its coefficient is under 100 μV/K in size, so the carriers' own conduction of heat would leave a poor thermoelectric."]}, "run_times": {"this_property": ["r²SCAN+SOC single point with band energies, 3 runs (6 atoms, 480 k-points): from 21 s (bands at 77 k-points) to 33 s (bands at 236 k-points) on 16 vCPUs (AMD EPYC), summing to 85 s.", "BoltzTraP2, band interpolation and Boltzmann transport (6 atoms, 9 bands, 538 irreducible k-points): 10 s on 4 vCPUs (AMD EPYC).", "BoltzTraP2, band interpolation and search for valleys (6 atoms, 9 bands, 538 irreducible k-points): 8 s on 4 vCPUs (AMD EPYC).", "Together these used 24 vCPU-minutes."]}}